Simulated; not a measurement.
{"formula": "Ba2CeZnSe5", "space_group": "Cmc2_1", "property": "spin–orbit splittings at the band edges", "method": {"name": "r²SCAN with spin–orbit coupling", "program": "dft", "known_error": "In our tests on 11 semiconductors with no atom heavier than tellurium, r²SCAN's split-off energies were typically 5% under the measured ones (in Carrier and Wei, arXiv:cond-mat/0403409), while its gaps are usually too narrow, and its spin splittings have had only one test against measurement (Sakano et al., arXiv:1205.3005)."}, "notes": ["The bands, and so the gap, were made self-consistent with spin–orbit coupling, with no atom moved.", "Coordinates of k are in the reciprocal axes of the conventional cell.", "The remaining notes are on the crystal's structure and ground state.", "r²SCAN leaves the 4f electron of trivalent Ce at the Fermi level, which can make an insulator a metal. A partly filled 4f shell has several states in r²SCAN, and a calculation can end in one that is up to 0.1 eV per atom above the lowest."], "caution": "Some of these results are doubtful; see the notes after them.", "structure": {"cell": {"a": 4.299, "b": 18.479, "c": 13.192}, "sites": [["Ba", "4a", 0, 0.1141, 0], ["Ba", "4a", 0, 0.1221, 0.363], ["Ce", "4a", 0, 0.1999, 0.6697], ["Zn", "4a", 0, 0.4441, 0.2577], ["Se", "4a", 0, 0.0452, 0.6594], ["Se", "4a", 0, 0.2964, 0.0267], ["Se", "4a", 0, 0.3093, 0.3173], ["Se", "4a", 0, 0.3498, 0.6798], ["Se", "4a", 0, 0.5016, 0.4191]], "relaxed_in": "r²SCAN+rVV10", "starting_structure": "a calculated one from the Alexandria database"}, "values": {"r²SCAN_gap_without_the_coupling_eV": 0.68, "r²SCAN_gap_with_the_coupling_eV": 0.52, "valence_top_at": "Γ", "conduction_bottom_at": "near k = (0.5, 0.5, 0.17)", "valence_spin_splitting_meV": 0, "valence_spin_splitting_coefficient_α_eV_Å": 0.05, "conduction_spin_splitting_meV": 0}, "ground_state": {"method": "r²SCAN+rVV10", "program": "dft", "energy_above_hull_meV_per_atom": 8, "magnetic_order": "none"}, "notes_on_the_results": {"notes": ["r²SCAN's gap with the coupling, 0.52 eV, is well under HSE06's with spin–orbit coupling, 1.31, which can make the spin splittings many times too large.", "Without the coupling, the valence edge at Γ has three levels within 268 meV. With it, the second pair of levels there lies 164 meV lower than the first, and the third 365 meV lower. The closest fit to one threefold level has a split-off energy of 208 meV. That doesn't count as a value, since without the coupling another level lies only 188 meV beyond them, and may be among those pairs.", "Without the coupling, the conduction edge isn't a threefold level that lies clear of the other bands, so it gets no split-off energy.", "Spins at the valence edge: the band's two branches lie within 1 meV of each other. Near Γ they part by 2αk, with a linear coefficient α of 0.05 eV Å along [1 0 0] and next to nothing across it. The spins keep mostly to one axis, along [0 1 0]. Their component along it makes up 100% of their squared length, with each direction of k weighted by its splitting squared. Rashba's pattern makes up 47% of the spins' squared length, with the same weights.", "Spins at the conduction edge: the band's two branches lie within 1 meV of each other. At the zone-boundary point k = (0.5, 0.5, 0) the level is fourfold, or nearly, so no one linear coefficient describes it.", "The remaining notes are on the crystal's structure and ground state.", "At its size, the gap in r²SCAN+rVV10 is typically 20 to 40% too narrow, by our tests, and can be under half the real one.", "Its Ce comes out tetravalent, with no moment, which is doubtful in a compound without N, O, F or Cl: in our tests Ce was trivalent in all 30 such compounds that had a gap and a measured structure, though most of their formulas ask for that. So the real crystal, if it exists, may have moments on Ce, and then a narrower gap or none, whatever the method's usual error."]}, "run_times": {"this_property": ["r²SCAN single point, 2 runs (18 atoms): 43 s (20 k-points) and 56 s (80 k-points) on 4 vCPUs (Intel Xeon).", "r²SCAN single point with band energies, 2 runs (18 atoms, 80 k-points): 34 s (bands at 19 k-points) and 70 s (bands at 69 k-points) on 16 vCPUs (Intel Xeon).", "r²SCAN+SOC single point with band energies (18 atoms, 40 k-points, with a search for the band edges over many further k-points): 3.6 min on 16 vCPUs (Intel Xeon).", "Together these used 92 vCPU-minutes."]}}